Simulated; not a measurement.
{"formula": "BiScF6", "space_group": "R-3", "property": "lattice thermal conductivity", "of": {"temperature_K": 300}, "method": {"name": "the phonons' Boltzmann equation with three-phonon, four-phonon and isotope scattering, and wave-like tunnelling between branches, on forces from r²SCAN", "program": "The DFT code, phono3py 4.13 and FourPhonon 1.3, with our own scripts for the force constants", "known_error": "In our tests near 300 K, some in PBEsol, crystals that were too anharmonic for this method or had imaginary modes came out at 0.3 to 4 times the measured value."}, "notes": ["The crystal is taken as perfectly ordered, and any mixing of its elements on one kind of site, as in a solid solution, would usually lower the conductivity, and greatly if their masses differ widely.", "Wavevectors q are in the reciprocal axes of the conventional cell.", "The vibrations are calculated without spin–orbit coupling, which can shift them with such heavy atoms.", "The remaining notes are on the crystal's structure and ground state.", "Without spin–orbit coupling, the gap in r²SCAN of a compound of Pb, Bi or Po can be far wider than the real one, as it is in PbTe and Bi₂Te₃.", "With spin–orbit coupling a gap in r²SCAN is usually too narrow, so it needn't be nearer the real one than the gap without."], "caution": "Some of these results are doubtful; see the notes after them.", "values": {"conductivity_W_per_m_K": null}, "structure": {"cell": {"a": 5.719, "c": 14.936}, "sites": [["Bi", "3a", 0, 0, 0], ["Sc", "3b", 0, 0, 0.5], ["F", "18f", 0.0215, 0.4123, 0.2451]], "relaxed_in": "r²SCAN", "starting_structure": "a calculated one from the Alexandria database"}, "ground_state": {"method": "r²SCAN", "program": "dft", "energy_above_hull_meV_per_atom": 60, "magnetic_order": "none"}, "notes_on_the_results": {"notes": ["The conductivity isn't settled, since at 300 K the calculated widths of its phonons are on average 28.5% of their frequencies, counting none as over 100%, and we trust this perturbation theory only up to 8%. Without four-phonon scattering, whose calculated rates are unsure once they are so high, the mean width would be 15.7%. The fitted force constants give no imaginary phonon.", "The solution itself came to 0.83 W/(m K), as a mean over directions. That and the figures below may be far off, and count as no values. In our tests, crystals that were too anharmonic mostly came out at 0.4 to 0.9 times their measured conductivities, but CuI at 4 times. The force constants were fitted to the forces in 170 randomly displaced supercells, with Born charges found by perturbation theory with r²SCAN.", "By direction, the solution came to 0.81 W/(m K) in the plane of a and b, and 0.85 along c.", "The heat capacity is 2.07 MJ/(m³ K). In displacements as large as classical thermal motion's, the cubic forces are 23% of the harmonic ones. The strongest bonds set that figure, which says little of a loosely held atom. Over all the modes, most of which carry little heat, the phonons' widths are on average 28.5% of their frequencies, and would be 15.7% without four-phonon scattering. Four-phonon collisions make 46% of the scattering of those that carry the heat.", "Half of the heat is carried by phonons below 173 cm⁻¹, and nine tenths below 421, in a spectrum that reaches 602. Half is carried by free paths of over 0.33 nm, in modes that hold 11% of the heat capacity. Half is carried by phonons that are faster than 1.9 km/s, and half by those that live longer than 0.16 ps. These medians follow whichever modes still carry the heat, so more scattering can raise them.", "By frequency, in steps of 100 cm⁻¹ from zero, the shares of the heat are 38, 14, 10, 23, 9 and 6%. By branch, counted from the lowest at each wavevector, the first 6 carry 14, 11, 7, 2, 3 and 2%, and the other 18 together 61%.", "These are the 8 modes with the largest shares of the heat on this mesh of 1,089 wavevectors, each with its number of equivalent wavevectors, its frequency, speed and lifetime, and their joint share: branch 1 at q = (1/11, 0, 0), ×6, 10 cm⁻¹, 1.9 km/s, 3.6 ps, 1.7%; branch 3 at q = (1/11, 0, 0), ×6, 17 cm⁻¹, 3.0 km/s, 0.85 ps, 1.0%; branch 2 at q = (1/11, 0, 0), ×6, 12 cm⁻¹, 2.5 km/s, 1.1 ps, 0.9%; branch 1 at q = (0, 1/11, 1/3), ×6, 13 cm⁻¹, 1.6 km/s, 1.9 ps, 0.6%; branch 2 at q = (5/11, −3/11, 4/3), ×6, 30 cm⁻¹, 3.7 km/s, 0.49 ps, 0.6%; branch 3 at q = (5/11, −4/11, 1), ×6, 36 cm⁻¹, 3.6 km/s, 0.44 ps, 0.5%; branch 1 at q = (8/11, −5/11, 1/3), ×6, 22 cm⁻¹, 4.0 km/s, 0.36 ps, 0.5%; branch 3 at q = (0, 0, 1/3), ×2, 21 cm⁻¹, 2.6 km/s, 1.2 ps, 0.5%. The modes nearest Γ also stand for the longer waves that the mesh misses, so their shares, and those of the lowest frequencies, depend on the mesh. The four-phonon rates are sampled at random, so the lifetime and share of a mode that is scattered mostly that way can be far off.", "It would be 32% higher without four-phonon scattering, the same with one isotope of each element, and the same by relaxation times. Tunnelling between modes gives 76% of it, or 0.62 W/(m K), which is left out of the shares of the heat above. In grains of 100 nm, whose walls scatter every phonon, it is 0.82 W/(m K), or 99% as much. That includes 0.62 W/(m K) of tunnelling, which was calculated again with the walls' scattering added to the modes' widths. Of the heat in those grains, tunnelling aside, half is carried below 174 cm⁻¹ and nine tenths below 421, and the lowest three branches carry 32%. With tunnelling, the conductivity within such a grain is 0.81 W/(m K) along a, 0.81 along b and 0.85 along c. Tunnelling isn't calculated again for the mean values without four-phonon scattering and with one isotope of each element, but is held at 0.62 W/(m K).", "By the fitted force constants, the lowest optical mode at Γ is 80 cm⁻¹, with 100% of its kinetic energy on F; and the lowest mode of the waves that double the cell, at q = (0, 1/2, 1), is 17 cm⁻¹, with 47% of its kinetic energy on Bi, 37% on F and 16% on Sc. Under 40 cm⁻¹ the fit can be off by tens of cm⁻¹, and can hide a weak instability. A mode can be low because its atoms are heavy, so these shares needn't show which atom is held most loosely.", "At 300 K its phonons are strongly damped. Heat then also shifts their frequencies, which is left out, and can change the value by a third or more.", "In its harmonic spectrum, by frozen waves, a mode at Γ or on the zone's boundary is too soft, beside the calculation's noise, to be sure of its frequency or that it's real."]}, "run_times": {"this_property": ["Drawing of randomly displaced supercells: 2 s on 4 vCPUs (AMD EPYC).", "r²SCAN single point, 174 runs: from 4 s (24 atoms, 2×2×2 k-mesh) to 42 s (40 atoms, 9 k-points) on 4 vCPUs, summing to 45 min.", "r²SCAN DFPT permittivity and Born charges with their ground state (8 atoms, 4×4×4 k-mesh, further k-points of its own for the field's response): 16 s on 4 vCPUs (Intel Xeon).", "phono3py and FourPhonon, phonon Boltzmann transport with three-phonon scattering and randomly sampled four-phonon processes, after a fit of force constants to given forces (8 atoms, 1,089 three-phonon q-points): 2.8 min on 16 vCPUs (Intel Xeon).", "Together these used 3.8 vCPU-hours."]}}